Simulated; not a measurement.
{"formula": "Bi3B7O12", "space_group": "P-1", "property": "spin–orbit splittings at the band edges", "method": {"name": "r²SCAN with spin–orbit coupling", "program": "dft", "known_error": "In our tests on 11 semiconductors with no atom heavier than tellurium, r²SCAN's split-off energies were typically 5% under the measured ones (in Carrier and Wei, arXiv:cond-mat/0403409), while its gaps are usually too narrow, and its spin splittings have had only one test against measurement (Sakano et al., arXiv:1205.3005)."}, "notes": ["The bands, and so the gap, were made self-consistent with spin–orbit coupling, with no atom moved.", "The crystal has an inversion, which with time reversal keeps every level twofold, so no band's spins are split.", "Coordinates of k are in the reciprocal axes of the conventional cell.", "The remaining notes are on the crystal's structure and ground state.", "The ground state's band edges weren't searched for again with spin–orbit coupling, so its gap with that may be too wide. The ground state's two gaps alone don't show whether spin–orbit coupling has inverted the bands.", "With spin–orbit coupling a gap in r²SCAN is usually too narrow, unless the bands are inverted, so it needn't be nearer the real one than the gap without."], "caution": "Some of these results are doubtful; see the notes after them.", "structure": {"cell": {"a": 6.963, "b": 9.185, "c": 9.369, "alpha": 96.54, "beta": 104.03, "gamma": 98.04}, "sites": [["Bi", "2i", 0.0163, 0.3427, 0.0107], ["Bi", "2i", 0.1311, 0.053, 0.1821], ["Bi", "2i", 0.3312, 0.7827, 0.2559], ["B", "2i", 0.1377, 0.7134, 0.5123], ["B", "2i", 0.1441, 0.2498, 0.7], ["B", "2i", 0.206, 0.3106, 0.4651], ["B", "2i", 0.2952, 0.5267, 0.7993], ["B", "2i", 0.3176, 0.0646, 0.8604], ["B", "2i", 0.4114, 0.8033, 0.9001], ["B", "2i", 0.4932, 0.6767, 0.6711], ["O", "2i", 0.0064, 0.3365, 0.4182], ["O", "2i", 0.0714, 0.7621, 0.3757], ["O", "2i", 0.1583, 0.1182, 0.7757], ["O", "2i", 0.1986, 0.3889, 0.8155], ["O", "2i", 0.2589, 0.2498, 0.593], ["O", "2i", 0.2704, 0.6559, 0.8815], ["O", "2i", 0.2889, 0.916, 0.8596], ["O", "2i", 0.3255, 0.3382, 0.375], ["O", "2i", 0.3382, 0.7233, 0.5567], ["O", "2i", 0.4144, 0.5348, 0.707], ["O", "2i", 0.447, 0.2099, 0.1888], ["O", "2i", 0.4845, 0.1664, 0.9382]], "relaxed_in": "r²SCAN", "starting_structure": "a calculated one from the Alexandria database"}, "values": {"r²SCAN_gap_without_the_coupling_eV": 0.65, "r²SCAN_gap_with_the_coupling_eV": 0.35, "valence_top_at": "zone-boundary point k = (0.5, 0, 0)", "conduction_bottom_at": "zone-boundary point k = (0.5, 0, −0.5)", "valence_spin_splitting_meV": 0, "valence_spin_splitting_coefficient_α_eV_Å": 0, "conduction_spin_splitting_meV": 0, "conduction_spin_splitting_coefficient_α_eV_Å": 0}, "ground_state": {"method": "r²SCAN", "program": "dft", "energy_above_hull_meV_per_atom": 89, "magnetic_order": "none"}, "notes_on_the_results": {"notes": ["In so narrow a gap the coupling may have inverted the bands, which this calculation doesn't check.", "Without the coupling, the conduction edge at the zone-boundary point k = (0.5, 0, −0.5) has three levels within 1.11 eV. With it, the second pair of levels there lies 1.16 eV higher than the first, and the third 1.59 eV higher. The closest fit to one threefold level has a split-off energy of 939 meV. That doesn't count as a value, since levels so far apart may be unrelated, and fit by chance.", "Without the coupling, the valence edge isn't a threefold level that lies clear of the other bands, so it gets no split-off energy.", "The remaining notes are on the crystal's structure and ground state.", "At its size, the gap in r²SCAN is typically 20 to 40% too narrow, by our tests, and can be under half the real one."]}, "run_times": {"this_property": ["r²SCAN+SOC single point with band energies (44 atoms, 36 k-points, with a search for the band edges over many further k-points): 63 s on 16 vCPUs (Intel Xeon)."]}}